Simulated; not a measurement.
{"formula": "La4In2S", "space_group": "C2/m", "property": "magnetic ground state among collinear orders", "method": {"name": "r²SCAN", "program": "dft", "known_error": "On metals with no moment on V to Ni or in an f shell in our tests, it told rightly whether a magnet has a net moment or is an antiferromagnet in 4 of 7, gave moments to 7 of 18 that have no magnetic order, and made weak magnets' moments several times too large. Its competing phases and elements may have used any of our builds. Put on one zero, their energies agreed within 0.13 meV per atom in nine of ten, but about one magnetic run in fifty ended in another state."}, "notes": ["The moments are spins alone, and a site's is that within a sphere whose radius is about 0.4 of its atom's shortest bond.", "A label such as La1 counts that element's sites, in the structure's order.", "r²SCAN can give a metal moments that are too large, or that the real one lacks, and can choose the wrong order."], "caution": "Some of these results are doubtful; see the notes after them.", "values": {"magnetic_order": "antiferromagnetic", "kind_of_order_is_decided_in_this_method": true, "net_moment_μB_per_formula_unit": 0.0, "site_moments_μB": {"La1": [0.15, -0.15], "La2": [0.05, -0.05]}, "list_of_orders": [{"order": "the ground state's order (spins opposed in none of the La1–La1 pairs at 4.30 Å and all at 5.87 Å)", "energy_meV_per_magnetic_atom": -9.2}, {"order": "parallel spins", "energy_meV_per_magnetic_atom": 0}, {"order": "spins opposed in all of the La1–La1 pairs at 4.30 Å and none at 5.87 Å", "energy_meV_per_magnetic_atom": 18.1}, {"order": "no moments", "energy_meV_per_magnetic_atom": 74}]}, "structure": {"cell": {"a": 13.258, "b": 4.439, "c": 9.289, "beta": 124.08}, "sites": [["La", "4i", 0.093, 0, 0.3708], ["La", "4i", 0.334, 0, 0.9198], ["In", "4i", 0.3812, 0, 0.3286], ["S", "2a", 0, 0, 0]], "relaxed_in": "r²SCAN", "starting_structure": "a calculated one from the Alexandria database"}, "ground_state": {"method": "r²SCAN", "program": "dft", "energy_above_hull_meV_per_atom": 55}, "notes_on_the_results": {"notes": ["By their coarse meshes of k-points, the list's energies can be several meV off.", "Spins are parallel out to 4.44 Å, and opposed in all of the La1–La1 pairs at 5.87 Å and in none at 6.18 Å. The spins form (001) layers 2.0 to 5.7 Å apart, two up and two down. The pairs that S bridges at over 140° are La–S–La at 5.87 Å (180°), all opposed.", "This is the lowest state found from 14 collinear starts. The list's distances and energies, per magnetic atom, are from rougher runs with fewer k-points, on the structure relaxed from parallel spins. With the full k-points, and relaxed only where that promised a gain, this state lies 9.3 meV per magnetic atom below parallel spins. Relaxing this order promised next to no gain, so its structure is the one to which the parallel start relaxed. Most of the moment lies outside the spheres of the atoms that count as magnetic, so these energies aren't couplings between those atoms' spins. The atoms that count as magnetic here are half of the La."]}}